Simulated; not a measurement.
{"formula": "BaAuGa2", "space_group": "R-3m", "property": "relaxed structure and formation energy", "method": {"name": "r²SCAN", "program": "our DFT code", "known_error": "On alloys and other crystals with few anions or none in our tests, it missed measured formation enthalpies by 0.05 eV per atom and volumes by 1.5% on average. Its competing phases and elements may have used any of our builds. Put on one zero, their energies agreed within 0.13 meV per atom in nine of ten, but about one magnetic run in fifty ended in another state."}, "notes": ["A learned potential took the relaxation's first steps, and DFT finished it. No distortion of lower symmetry was looked for, except any that an order of spins or orbitals brings, so the crystal may be unstable against one.", "The values with spin–orbit coupling rest on a further run, with no atom moved. All the others leave it out. In our tests on six compounds, our DFT code and VASP differed by 0.01 eV per atom on average in the coupling's effect on the formation energy.", "The hull is built from a list of measured and predicted phases of these elements, in the same method. Most of those were relaxed by a learned potential and then loosely by DFT, which in a few left the potential's cell as it was.", "In our tests the cohesive energies of 22 transition metals missed by 0.4 eV per atom on average, and a compound carries its elements' errors in proportion.", "The states at the Fermi level are averaged over about 0.1 eV.", "The formation energy is relative to bcc Ba, fcc Au and α-Ga.", "Our list of phases has no other structure of this formula, so none was compared."], "values": {"formation_energy_eV_per_atom": -0.55, "energy_above_hull_meV_per_atom": 98, "cohesive_energy_eV_per_atom": 3.33, "band_gap_eV": 0.0, "states_at_fermi_level_per_eV_per_atom": 0.68, "unenhanced_sommerfeld_coefficient_mJ_per_K2_per_mol_of_atoms": 1.61, "density_g_per_cm3": 7.7, "volume_Å3_per_atom": 25.53, "magnetic_order": "none", "formation_energy_with_spin_orbit_eV_per_atom": -0.565, "band_gap_with_spin_orbit_eV": 0.0, "states_at_fermi_level_with_spin_orbit_per_eV_per_atom": 0.68, "dimensions_of_bonding": 3, "is_polar": false, "nearest_neighbours_Å": {"Au–Ga": 2.65, "Ba–Ga": 3.43}, "neighbours": {"Ba": "8 Ga (6 at 3.43 and 2 at 3.76 Å)", "Au": "6 Ga at 2.65 Å", "Ga": "3 Au at 2.65 Å, 3 Ga at 2.94 Å and 4 Ba (3 at 3.43 and 1 at 3.76 Å)"}, "shortest_distances_of_other_pairs_Å": {"Ba–Au": 3.96}, "lowest_mixture_of_other_formulas": [{"formula": "BaAuGa3", "space_group": "Cmcm", "share_of_atoms": 0.625, "formation_energy_eV_per_atom": -0.594, "structure_is_by_analogy": true}, {"formula": "BaAuGa", "space_group": "P2_13", "share_of_atoms": 0.375, "formation_energy_eV_per_atom": -0.738, "structure_is_from": "OQMD"}], "energy_above_that_mixture_meV_per_atom": 98}, "structure": {"cell": {"a": 4.412, "c": 18.17}, "sites": [["Ba", "3a", 0, 0, 0], ["Au", "3b", 0, 0, 0.5], ["Ga", "6c", 0, 0, 0.2072]], "relaxed_in": "r²SCAN", "before_relaxation": {"source": "a calculated one from the Alexandria database", "space_group": "R-3m", "cell": {"a": 4.479, "c": 18.058}, "sites": [["Ba", "3a", 0, 0, 0], ["Au", "3b", 0, 0, 0.5], ["Ga", "6c", 0, 0, 0.2079]]}}, "notes_on_the_results": {"notes": ["No moments survive from a start with parallel spins."]}, "run_times": {"relaxation_and_ground_state": ["The learned potential PET-MAD, first guess at the structure, which DFT may not use (4 atoms): 16 s on 4 vCPUs (AMD EPYC).", "Our DFT code, r²SCAN single point, 3 runs (4 atoms): from 7 s (320 k-points, light settings) to 11 s (320 k-points, spin-polarised, light settings) on 4 vCPUs (Intel Xeon), summing to 28 s.", "Our DFT code, r²SCAN relaxation (4 atoms, 500 k-points, 5 steps): 15 s on 4 vCPUs (Intel Xeon).", "Our DFT code, r²SCAN relaxation (4 atoms, 2,560 k-points, 6 steps): 21 s on 16 vCPUs (Intel Xeon).", "Our DFT code, r²SCAN single point with band energies (4 atoms, 500 k-points, bands at 278 k-points): 14 s on 4 vCPUs (Intel Xeon).", "Our DFT code, r²SCAN single point with density of states (4 atoms, 1,600 k-points): 40 s on 4 vCPUs (Intel Xeon).", "Our DFT code, r²SCAN+SOC single point with density of states (4 atoms, 1,600 k-points): 27 s on 16 vCPUs (Intel Xeon).", "Together these used 20 vCPU-minutes."]}}